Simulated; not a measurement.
{"formula": "PtTe", "space_group": "R-3m", "property": "sound speeds, the Debye temperature, and rough estimates of the thermal conductivity", "method": {"name": "Christoffel's equation for sound, starting from the crystal as relaxed in vdW-DF2", "program": "VASP 6.6.1", "run_in": "vdW-DF2", "by_quantity": ["Debye temperature, longitudinal speed of sound, transverse speed of sound: vdW-DF2, from the elastic constants"], "in_general": "The elastic constants, from strained cells in the ground state's own method, give the speeds and the Debye temperature. Cahill's model gives the conductivity of a glass, and Slack's formula a rough one for the crystal, with no scattering calculated and the anharmonicity guessed from Poisson's ratio. In our test on 51 measured crystals, with r²SCAN's elastic constants, Slack's was typically off by a factor of 2.6, either way. The ground state's own program gives the stresses. Our own scripts fit the elastic constants to them, and apply the published formulas."}, "caution": "Some of these results are doubtful; see the notes after them.", "values": {"longitudinal_sound_speed_of_a_polycrystal_in_km/s": 2.61, "shear_sound_speed_of_a_polycrystal_in_km/s": 1.37, "Debye_mean_of_the_sound_speeds_in_km/s": 1.47, "highest_sound_speed_in_any_direction_in_km/s": 3.22, "lowest_sound_speed_in_any_direction_in_km/s": 1.05, "acoustic_impedance_of_a_polycrystal_in_MRayl": 25.9, "Debye_temperature_from_the_elastic_constants_in_K": 146, "least_lattice_thermal_conductivity_at_300_K_by_Cahill's_model_in_W/(m_K)": 0.32, "lattice_thermal_conductivity_at_300_K_by_Slack's_formula_in_W/(m_K)": null}, "structure": {"cell": {"a": 4.126, "c": 21.996}, "sites": [["Pt", "6c", 0, 0, 0.1305], ["Te", "6c", 0, 0, 0.4049]], "relaxed_in": "vdW-DF2", "starting_structure": "a measured one from the Crystallography Open Database"}, "notes_on_the_results": {"notes": ["Sound, from the elastic constants by VASP's vdW-DF2: in a polycrystal 2.61 km/s lengthwise and 1.37 in shear, from a bulk modulus of 43.0 GPa, a shear modulus of 18.5 GPa and a density of 9.92 g/cm³. Its acoustic impedance is 25.9 MRayl.", "The three waves' speeds in km/s are 3.19, 1.77 and 1.05 along a; 2.04, 1.17 and 1.17 along c. Over all directions they range from 1.05 to 3.22.", "Debye temperature: 146 K, from a mean speed of 1.47 km/s, which is over the single crystal's directions and weights the slowest waves most.", "Cahill's model gives 0.32 W/(m K) at 300 K for the conductivity that its lattice would have as a glass, which is roughly the least that it could have.", "In vdW-DF2 it is a metal, whose electrons carry and scatter heat, so Slack's estimate is left out.", "A strain moves atoms by up to 0.06 Å, so a constant may depend on the strain's size."]}, "run_times": {"this_calculation": ["The learned potential PET-OMat, finite-difference Hessian to precondition DFT's relaxation, 5 runs (4 atoms): 8 to 11 s each on 4 vCPUs (AMD EPYC), summing to 43 s.", "VASP, vdW-DF2 relaxation in a fixed cell for the elastic constants, 5 runs (4 atoms, 18×18×18 k-mesh): from 6.6 min (2 steps) to 78 min (5 steps) on 16 vCPUs (AMD EPYC), summing to 3.6 h.", "VASP, vdW-DF2 single point for the elastic constants (4 atoms, 18×18×18 k-mesh): 3.7 min on 16 vCPUs (AMD EPYC).", "Together these used 59 vCPU-hours."]}}